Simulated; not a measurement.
{"formula": "LaSb3O9", "space_group": "Cmcm", "property": "point defect", "of": {"defect": "Sb on La's site"}, "method": {"name": "HSE06 supercell at one k-point, with the atoms held where r²SCAN left them after a search in PBEsol, and corrected for its size", "program": "VASP 6.6.1, with our DFT code for the band gap and the permittivities, and pydefect 0.10.1 for the correction", "known_error": "This sort of defect wasn't checked systematically, but donors' levels deeper than 0.1 eV were 0.3 eV from measured ones on average, and anion vacancies' 0.5 eV."}, "notes": ["Charges from +2 to 0 were calculated, in a supercell of 104 atoms whose images lie 11.0 Å apart. There, at one mean-value k-point, away from Γ, VASP relaxed ten defect structures with PBEsol, and then, with r²SCAN, the best at each charge that the defect held. A relaxation stops, often at its first step in the second functional, once it is predicted to gain under 4 meV more in the first or 8 meV in the second, and that gain is counted. One that runs out of steps may have up to 50 meV left. The size correction (after Kumagai and Oba) uses a static permittivity of 12.7 to 19.9 by axis.", "Only the nearest neighbours are listed, so longer bonds may be left out.", "The remaining notes are on the crystal's structure and ground state.", "The gap in r²SCAN is typically 20 to 30% too narrow, by our tests."], "caution": "Some of these results are doubtful; see the notes after them.", "values": {"host_band_gap_eV": 3.51, "stable_charges": [0], "further_charges_may_be_stable": true, "transition_levels": []}, "structure": {"cell": {"a": 6.556, "b": 8.894, "c": 11.816}, "sites": [["La", "4c", 0, 0.2552, 0.25], ["Sb", "4a", 0, 0, 0], ["Sb", "8f", 0, 0.3783, 0.5917], ["O", "4c", 0, 0.5607, 0.25], ["O", "8f", 0, 0.1638, 0.6151], ["O", "8f", 0, 0.3961, 0.074], ["O", "16h", 0.196, 0.112, 0.0984]], "relaxed_in": "r²SCAN", "starting_structure": "a measured one from the Crystallography Open Database"}, "ground_state": {"method": "r²SCAN", "program": "our DFT code", "energy_above_hull_meV_per_atom": 0, "magnetic_order": "none"}, "notes_on_the_results": {"notes": ["VASP then ran HSE06 on two of the defect's structures and on the perfect cell, with the atoms held. Those are the states that were stable in r²SCAN or might become so, and the hybrid hasn't tested any other charge. The valence-band top is the perfect cell's highest level, moved by r²SCAN's step from its k-point to the true top, and the gap of 3.5 eV is HSE06's by our DFT code. These values leave out spin–orbit coupling, which hardly changes the ground state's gap.", "A carrier is widely spread in the hybrid. In so small a cell its exchange with itself and the size correction then make its level too deep, so that isn't settled.", "A charge of +1 isn't counted, since its last carriers are probably the band's own, which only so small a cell holds near the defect.", "As the Fermi level rises through the gap, the defect's charge seems to go from +1 to 0. (+1/0) isn't settled, and came out 0.17 eV above the valence-band top and 3.34 eV below the conduction-band bottom. No negative state was found to be stable in the gap.", "Counting from the valence-band top, the study from r²SCAN's energies, in the same gap, has no level in the gap.", "At a charge of +1, with one unpaired electron and 41% of the atoms' spin on three O, it has 3 O at 2.06 to 2.08 Å, where La had 7 O at 2.43 to 2.72 Å (of which 4 O are now 2.88 to 3.05 Å away), and lies 0.5 Å off the site. At a charge of 0, it has 3 O at 2.07 Å, where La had 7 O at 2.43 to 2.72 Å (of which 4 O are now 2.85 to 3.08 Å away), and lies 0.5 Å off the site.", "At a charge of +1, HSE06 leaves a force of 0.8 eV/Å, net of any in the perfect cell, on an atom, so that state might gain up to some tenths of an eV by relaxing. At a charge of +1 a carrier has a wide orbital, which in so small a cell gains up to 0.09 eV too much by exchange with itself, so it may be bound that much less.", "No run was made at a negative charge, since the search stops where PBEsol shows no level of the defect's own for more electrons, so such a state isn't ruled out.", "HSE06 often makes so wide a gap too narrow, by a few tenths of an eV or, in the widest, by over 2 eV, so levels may lie further from one edge or both than is given, and one just inside the true gap may be missed.", "The remaining notes are on the crystal's structure and ground state.", "The crystal's relaxation began in space group P2_1/m with 26 atoms in the primitive cell, and ended within 0.03 Å of the higher symmetry of space group Cmcm."]}, "run_times": {"this_property": ["Our DFT code, r²SCAN single point (26 atoms, 24 k-points): 29 s on 4 vCPUs (Intel Xeon).", "Our DFT code, r²SCAN single point (26 atoms, 120 k-points): 14 s on 16 vCPUs (AMD EPYC).", "Our DFT code, HSE06 single point (26 atoms, 24 k-points): 1.8 min on 16 vCPUs (AMD EPYC).", "Our DFT code, r²SCAN single point with band energies (26 atoms, 72 k-points, bands at 4 k-points): 9 s on 16 vCPUs (AMD EPYC).", "Our DFT code, r²SCAN DFPT Γ-point phonons, permittivity and Born charges with their ground state (26 atoms, 48 k-points, further k-points of its own for the field's response): 2.1 min on 16 vCPUs (AMD EPYC).", "pydefect, finite-size charge corrections, 7 runs: 2 s each on 4 vCPUs, summing to 14 s.", "Its runs, timed or not, include those on the perfect crystal, and the semilocal search for the defect's structures."]}}